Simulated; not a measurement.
{"series": "On SnF₄(001), GaL₃ hands one L to one Sn atom, and leaves with one of the surface's halogen atoms", "what_changes": "the ligand L", "about": "These values are gathered from the members' own records, and the series may have further members that aren't given here. A pair of members is compared in the methods that have both. The methods disagree on it if two put it in opposite orders, each by more than any stated margin, and it's otherwise too close to tell if one is within that margin. Signs are counted likewise. A percentage is null where the mean size is within the margin. Agreement between methods doesn't show that they're right.", "quantities": [{"quantity": "the adsorption energy, in eV", "methods_and_checks": ["A model of a step in thermal atomic layer etching. Materials and reagents are varied systematically, so this pair needn't be a known or workable etch. A star marks what is bound to the surface. Each gas is the one written molecule, though some would condense or form dimers, as those of Al and Ga do strongly. Plane-wave PAW DFT on slabs in the DFT code, with no zero-point terms. A learned potential proposed the structures, r²SCAN+rVV10 converged them, and any other method is a single point on those. This sort missed our check against the temperatures at which chlorosilanes begin to exchange Cl for F on fluoride powders, which tests only an order. Over 14 cases, the path's highest point over the free reagent in r²SCAN+rVV10 put 16 of 22 like pairs (73%) in the measured order, where the mark was 75% and chance gives 50%. No other reagent or sort of surface was tested. Si(CH₃)₄, which doesn't react, lay above SiCl₄ on 5 of the 5 fluorides that have both values, where the mark was 5 of 6. No single step's measured barrier was found. RPBE has no dispersion term, so can put a state that dispersion binds, as it does a large adsorbed molecule, far too high. The methods' agreement is therefore also counted without it. A search with twice the effort and another seed led DFT to a highest saddle or a product over 0.1 eV lower in 8 of 28 repeated cases (by up to 1.19 eV), and to another sort of outcome in 3. On bare oxides alone, it found a lower one in 4 of 7. "], "members": [{"member": "CH₃", "note": "F* + Ga(CH₃)₃ → CH₃* + GaF(CH₃)₂. The gap all but closes on the way. Its own record lists a doubt.", "r²SCAN+rVV10": -0.56, "HSE06-D3(BJ)": -0.37, "rev-vdW-DF2": -0.45, "RPBE": 0.42}, {"member": "NMe₂", "note": "F* + Ga(NMe₂)₃ → NMe₂* + GaF(NMe₂)₂. NMe₂ is dimethylamide. The gas is bound as an adduct, by its Ga to the surface's F. The gap all but closes on the way. HSE06-D3(BJ) is less sure here. Its own record lists a doubt.", "r²SCAN+rVV10": -2.22, "HSE06-D3(BJ)": -1.67, "rev-vdW-DF2": -2.15, "RPBE": -0.32}], "agreement": {"margin": 0.03, "all methods but RPBE": {"on_each_member's_sign": {"agree": 2, "disagree": 0}, "on_each_pair's_order": {"agree": 1, "disagree": 0}}, "all methods": {"on_each_member's_sign": {"agree": 1, "disagree": 1}, "on_each_pair's_order": {"agree": 1, "disagree": 0}}, "HSE06-D3(BJ) against r²SCAN+rVV10": {"on_each_member's_sign": {"agree": 2, "disagree": 0}, "on_each_pair's_order": {"agree": 1, "disagree": 0}, "mean_difference": 0.37, "mean_absolute_difference_as_percent_of_the_mean_size": 26.6, "mean_absolute_difference_in_changes_between_members_as_percent_of_their_mean_size": 21.7}, "rev-vdW-DF2 against r²SCAN+rVV10": {"on_each_member's_sign": {"agree": 2, "disagree": 0}, "on_each_pair's_order": {"agree": 1, "disagree": 0}, "mean_difference": 0.09, "mean_absolute_difference_as_percent_of_the_mean_size": 6.5, "mean_absolute_difference_in_changes_between_members_as_percent_of_their_mean_size": 2.4}, "RPBE against r²SCAN+rVV10": {"on_each_member's_sign": {"agree": 1, "disagree": 1}, "on_each_pair's_order": {"agree": 1, "disagree": 0}, "mean_difference": 1.44, "mean_absolute_difference_as_percent_of_the_mean_size": 103.6, "mean_absolute_difference_in_changes_between_members_as_percent_of_their_mean_size": 55.4}}}, {"quantity": "the reaction energy, in eV", "methods_and_checks": ["A model of a step in thermal atomic layer etching. Materials and reagents are varied systematically, so this pair needn't be a known or workable etch. A star marks what is bound to the surface. Each gas is the one written molecule, though some would condense or form dimers, as those of Al and Ga do strongly. Plane-wave PAW DFT on slabs in the DFT code, with no zero-point terms. A learned potential proposed the structures, r²SCAN+rVV10 converged them, and any other method is a single point on those. This sort missed our check against the temperatures at which chlorosilanes begin to exchange Cl for F on fluoride powders, which tests only an order. Over 14 cases, the path's highest point over the free reagent in r²SCAN+rVV10 put 16 of 22 like pairs (73%) in the measured order, where the mark was 75% and chance gives 50%. No other reagent or sort of surface was tested. Si(CH₃)₄, which doesn't react, lay above SiCl₄ on 5 of the 5 fluorides that have both values, where the mark was 5 of 6. No single step's measured barrier was found. RPBE has no dispersion term, so can put a state that dispersion binds, as it does a large adsorbed molecule, far too high. The methods' agreement is therefore also counted without it. A search with twice the effort and another seed led DFT to a highest saddle or a product over 0.1 eV lower in 8 of 28 repeated cases (by up to 1.19 eV), and to another sort of outcome in 3. On bare oxides alone, it found a lower one in 4 of 7. "], "members": [{"member": "CH₃", "note": "F* + Ga(CH₃)₃ → CH₃* + GaF(CH₃)₂. The gap all but closes on the way. Its own record lists a doubt.", "r²SCAN+rVV10": -1.24, "HSE06-D3(BJ)": -1.31, "rev-vdW-DF2": -1.33, "RPBE": -1.14}, {"member": "NMe₂", "note": "F* + Ga(NMe₂)₃ → NMe₂* + GaF(NMe₂)₂. NMe₂ is dimethylamide. The gap all but closes on the way. Its own record lists a doubt.", "r²SCAN+rVV10": -0.72, "HSE06-D3(BJ)": -0.74, "rev-vdW-DF2": -0.77, "RPBE": -0.48}], "agreement": {"margin": 0.03, "all methods but RPBE": {"on_each_member's_sign": {"agree": 2, "disagree": 0}, "on_each_pair's_order": {"agree": 1, "disagree": 0}}, "all methods": {"on_each_member's_sign": {"agree": 2, "disagree": 0}, "on_each_pair's_order": {"agree": 1, "disagree": 0}}, "HSE06-D3(BJ) against r²SCAN+rVV10": {"on_each_member's_sign": {"agree": 2, "disagree": 0}, "on_each_pair's_order": {"agree": 1, "disagree": 0}, "mean_difference": -0.045, "mean_absolute_difference_as_percent_of_the_mean_size": 4.6, "mean_absolute_difference_in_changes_between_members_as_percent_of_their_mean_size": 9.6}, "rev-vdW-DF2 against r²SCAN+rVV10": {"on_each_member's_sign": {"agree": 2, "disagree": 0}, "on_each_pair's_order": {"agree": 1, "disagree": 0}, "mean_difference": -0.07, "mean_absolute_difference_as_percent_of_the_mean_size": 7.1, "mean_absolute_difference_in_changes_between_members_as_percent_of_their_mean_size": 7.7}, "RPBE against r²SCAN+rVV10": {"on_each_member's_sign": {"agree": 2, "disagree": 0}, "on_each_pair's_order": {"agree": 1, "disagree": 0}, "mean_difference": 0.17, "mean_absolute_difference_as_percent_of_the_mean_size": 17.3, "mean_absolute_difference_in_changes_between_members_as_percent_of_their_mean_size": 26.9}}}]}